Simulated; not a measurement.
{"formula": "Mg3CdTe4", "space_group": "P-4m2", "property": "point defect", "of": {"defect": "Li on Cd's site"}, "method": {"name": "DD-RSH-CAM supercell at one k-point, with the atoms held where r²SCAN+rVV10 left them after a search in PBEsol, and corrected for its size", "program": "VASP 6.6.1, with our DFT code for the band gap and the permittivities, and pydefect 0.10.1 for the correction", "known_error": "Four deep acceptors' levels were 0.4 to 1.2 eV deeper than measured."}, "notes": ["Charges from +1 to −1 were calculated, in a supercell of 48 atoms whose images lie 10.2 Å apart. There, at one mean-value k-point, away from Γ, VASP relaxed nine defect structures with PBEsol, and then, with r²SCAN+rVV10, the best at each charge that the defect held. A relaxation stops, often at its first step in the second functional, once it is predicted to gain under 4 meV more in the first or 8 meV in the second, and that gain is counted. One that runs out of steps may have up to 50 meV left. The size correction (after Kumagai and Oba) uses a static permittivity of 7.8 to 7.9 by axis.", "VASP then ran DD-RSH-CAM on four of the defect's structures and on the perfect cell, with the atoms held. Those are the states that were stable in r²SCAN or might become so, and the hybrid hasn't tested any other charge. The valence-band top is the perfect cell's highest level, moved by r²SCAN's step from its k-point to the true top, and the gap of 3.4 eV is DD-RSH-CAM's by our DFT code. These values leave out spin–orbit coupling, which narrows the ground state's gap by 0.25 eV. DD-RSH-CAM's share of exact exchange falls from 100% at short range to 18% at long range, which is the inverse of the crystal's electronic permittivity, and is half way between at 0.4 Å.", "This Li has no valence electron left to give once the defect's charge is −1, so at +1 the further holes are on the host's atoms, some of which may have formed a new bond. Only the nearest neighbours are listed, so longer bonds may be left out.", "The remaining notes are on the crystal's structure and ground state.", "The gap in r²SCAN+rVV10 is typically 20 to 30% too narrow, by our tests.", "With spin–orbit coupling a gap in r²SCAN+rVV10 is usually too narrow, so it needn't be nearer the real one than the gap without."], "caution": "Some of these results are doubtful; see the notes after them.", "values": {"host_band_gap_eV": 3.4, "stable_charges": [1, -1], "further_charges_may_be_stable": true, "transition_levels": [{"charges": "+1/-1", "above_valence_band_eV": 0.67, "below_conduction_band_eV": 2.72}]}, "structure": {"cell": {"a": 4.571, "c": 12.894}, "sites": [["Mg", "1a", 0, 0, 0], ["Mg", "2f", 0.5, 0.5, 0.2484], ["Cd", "1d", 0, 0, 0.5], ["Te", "2g", 0, 0.5, 0.1243], ["Te", "2g", 0, 0.5, 0.6285]], "relaxed_in": "r²SCAN+rVV10", "starting_structure": "a calculated one, made by putting other elements into a structure from the Materials Project or the Crystallography Open Database and relaxing it with the learned potential PET-OMat"}, "ground_state": {"method": "r²SCAN+rVV10", "program": "our DFT code", "energy_above_hull_meV_per_atom": 2, "magnetic_order": "none"}, "notes_on_the_results": {"notes": ["As the Fermi level rises through the gap, the defect's charge goes from +1 to −1. (+1/−1) lies 0.67 eV above the valence-band top and 2.72 eV below the conduction-band bottom. It takes more than one electron at once, but there the charge 0 lies 0.08 eV higher, so near that a negative U isn't shown.", "Counting from the valence-band top, the study from r²SCAN+rVV10's energies, in HSE06's gap of 2.8 eV, has (0/−1) at 0.62 eV. That puts (0/−1) 2.15 eV below HSE06's conduction-band bottom. That study's energy at a charge of 0 isn't plain r²SCAN's, whose self-interaction tends to spread a carrier. The trapped hole's energy is taken from its orbital, as calculated in the same structure without that carrier.", "At a charge of −1, it has 4 Te at 2.75 Å, where Cd had 4 Te at 2.82 Å. At a charge of +1, it has 4 Te at 2.60 to 2.82 Å, where Cd had 4 Te at 2.82 Å, and lies 0.6 Å off the site, and 2 Te atoms have moved 0.9 Å off their sites.", "With self-interaction taken out, the study in r²SCAN traps a hole 0.62 eV from the valence-band top, at a charge of 0. Methods can differ by half an eV or more on such a carrier, even on one structure.", "No starting structure put a second hole into the first one's distortion, so a state with two may lie lower than any here, which would deepen its level or add one."]}, "run_times": {"this_property": ["Our DFT code, r²SCAN DFPT permittivity and Born charges with their ground state (8 atoms, 72 k-points, further k-points of its own for the field's response): 69 s on 4 vCPUs (AMD EPYC 9R45).", "Our DFT code, RPA@r²SCAN dielectric matrix at one q-point with its ground state (8 atoms, 4 k-points, 1,124 empty bands, 150 eV screening cutoff): 30 s on 16 vCPUs (AMD EPYC).", "Our DFT code, DD-RSH-CAM single point (8 atoms, 36 k-points): 33 s on 16 vCPUs (AMD EPYC).", "Our DFT code, DD-RSH-CAM's screened stand-in single point with band energies (8 atoms, 36 k-points, bands at 2 k-points): 48 s on 16 vCPUs (AMD EPYC).", "Our DFT code, r²SCAN single point, 2 runs (8 atoms): 7 s (32 k-points) and 13 s (128 k-points) on 4 vCPUs (Intel Xeon).", "Our DFT code, r²SCAN single point with band energies, 3 runs (8 atoms): from 9 s (32 k-points, bands at 3 k-points) to 15 s (147 k-points, bands at 4 k-points) on 4 vCPUs, summing to 38 s.", "Our DFT code, HSE06 single point with band energies (8 atoms, 36 k-points, bands at 2 k-points): 54 s on 16 vCPUs (AMD EPYC).", "Our DFT code, r²SCAN DFPT Γ-point phonons, permittivity and Born charges with their ground state (8 atoms, 72 k-points, further k-points of its own for the field's response): 49 s on 16 vCPUs (AMD EPYC).", "pydefect, finite-size charge corrections, 17 runs: 2 to 3 s each on 4 vCPUs, summing to 35 s.", "Its runs, timed or not, include those on the perfect crystal, and the semilocal search for the defect's structures."]}}